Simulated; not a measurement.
{"formula": "Be3Mn4Si3O12S", "space_group": "P-43n", "property": "relaxed structure and ground state", "method": {"name": "optB88-vdW", "program": "VASP 6.6.1", "in_general": "The crystal is relaxed with density functional theory in VASP, a plane-wave PAW code, using optB88-vdW, a nonlocal van der Waals functional, with spin. DFT starts from a learned potential's guess (PET-MAD or PET-OMat) where that lies near the starting structure, and from the starting structure too where the guess goes far. A few collinear magnetic orders are tried wherever a moment survives, and the relaxation keeps the starting symmetry unless such an order lowers it. All this is at 0 K, for perfectly ordered crystals, without zero-point energy, spin–orbit coupling or a Hubbard U. VASP gives the energies, forces and stresses, and our own optimiser moves the atoms and the cell, with the stress corrected for the finite cutoff.", "caveats": ["This functional's exchange is a GGA's, which makes a magnetic insulator's gap far too narrow, or closes it. In our test rev-vdW-DF2 gave NiCl₂ 1.0 eV, where HSE06 gave 4.2."]}, "notes": ["This functional's exchange is a GGA's, which makes a magnetic insulator's gap far too narrow, or closes it. In our test rev-vdW-DF2 gave NiCl₂ 1.0 eV, where HSE06 gave 4.2."], "structure": {"cell": {"a": 8.278}, "sites": [["Be", "6c", 0.25, 0.5, 0], ["Mn", "8e", 0.1668, 0.1668, 0.1668], ["Si", "6d", 0.25, 0, 0.5], ["O", "24i", 0.0874, 0.3602, 0.6396], ["S", "2a", 0, 0, 0]], "relaxed_in": "optB88-vdW", "starting_structure": "a calculated one from the Materials Project", "before_relaxation": {"space_group": "P-43n", "cell": {"a": 8.387}, "sites": [["Be", "6c", 0.25, 0.5, 0], ["Mn", "8e", 0.1713, 0.1713, 0.1713], ["Si", "6d", 0.25, 0, 0.5], ["O", "24i", 0.0818, 0.3583, 0.6416], ["S", "2a", 0, 0, 0]]}}, "values": {"volume_Å3_per_atom": 12.33, "density_g_per_cm3": 3.25, "formation_energy_eV_per_atom": -2.452, "band_gap_eV": 2.49, "least_direct_gap_eV": 2.53, "magnetic_order": "antiferromagnetic", "net_spin_moment_μB_per_formula_unit": 0.0, "largest_atomic_spin_moment_μB": 3.92}, "notes_on_the_results": {"notes": ["Relaxed Be₃Mn₄Si₃O₁₂S: space group P-43n, 46 atoms in the primitive cell, 12.33 Å³ per atom, 3.25 g/cm³", "Neighbours: Be has 4 O at 1.64 Å [BeO₄ tetrahedron]. Mn has 3 O at 2.06 Å and 1 S at 2.39 Å [MnO₃S tetrahedron, angles 102 to 116°]. Si has 4 O at 1.64 Å [SiO₄ tetrahedron]. O has 1 Be at 1.64 Å, 1 Si at 1.64 Å and 1 Mn at 2.06 Å. S has 4 Mn at 2.39 Å. The shortest Be–Si distance is 2.93 Å, Be–Mn 3.16 Å, Mn–Si 3.16 Å and Mn–Mn 3.91 Å.", "Formation energy: −2.452 eV per atom, from hcp Be (space group P6_3/mmc), antiferromagnetic γ-Mn (space group I4/mmm, not its usual form), Si (space group Fd-3m), O₂ molecules and orthorhombic S₈ (space group Fddd).", "Magnetism: antiferromagnetic, with no net moment. Spins are opposed in 2/3 of the Mn–Mn pairs at 3.91 Å and in 2/3 at 4.57 Å. The spins form alternating (100) layers, 1.4 to 2.8 Å apart. The moments within atomic spheres, whose radii are about 0.4 of each atom's shortest bond and so grow with it, are Mn ±3.92, O ±0.04 μB. A doubled cell would be over our limit of 80 atoms, so spins that are one cell apart were parallel in every start.", "This is the lowest state found from four collinear starts. On the structure relaxed from parallel spins, rougher runs with fewer k-points give the states these energies in meV per Mn, by the share of Mn–Mn pairs that are opposed: this order (2/3 at 3.98 Å and 2/3 at 4.56 Å), −56; 2/3 at 3.98 Å and 1/3 at 4.56 Å, −55; none at 3.98 Å and all at 4.56 Å, −4.3; parallel, 0. With each relaxed and with the full k-points, this state lies 61 meV per Mn below parallel spins.", "Band gap (optB88-vdW): 2.49 eV, indirect, from M to Γ. The least direct gap is 2.53 eV, at Γ."]}, "run_times": {"this_calculation": ["The learned potential PET-OMat, first guess at the structure, which DFT may not use (46 atoms): 10 s on 4 vCPUs (Intel Xeon).", "VASP, optB88-vdW single point, 8 runs (46 atoms, spin-polarised): from 2.8 min (3×3×3 k-mesh, light settings) to 12 min (36 k-points) on 32 vCPUs, summing to 39 min.", "The learned potential PET-OMat, finite-difference Hessian to precondition DFT's relaxation, 2 runs (46 atoms): 10 to 11 s each on 4 vCPUs (Intel Xeon).", "VASP, optB88-vdW relaxation, 2 runs (46 atoms, 3×3×3 k-mesh, spin-polarised, 4 steps): 15 to 18 min each on 32 vCPUs (AMD EPYC).", "VASP, optB88-vdW single point with band energies (46 atoms, 36 k-points, bands at 112 k-points, spin-polarised): 76 min on 32 vCPUs (AMD EPYC).", "Together these used 79 vCPU-hours."]}}